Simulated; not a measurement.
{"formula": "V5Si3B", "space_group": "P6_3/mcm", "property": "Bader charges", "method": {"name": "r²SCAN, with Bader's analysis of the density", "program": "our DFT code", "known_error": "In our tests on over 100 crystals, our DFT code's and VASP's mean charges of an element differed by 0.01 e in the median, and by about 0.3 e at most, in perchlorates, where our DFT code's match a calculation with all the electrons."}, "notes": ["Sites are numbered by element in the order of the structure's list, and are given only where an element's atoms differ by 0.05 e or more.", "A Bader charge is not an oxidation state: in a salt it's usually smaller, and in an alloy it also counts how the atoms share the space.", "Our own script averages the atoms' charges, and gives any maximum of the density on a bond between two like atoms of a non-metal or metalloid to those atoms.", "Electrons between the atoms, as in an electride, count as an atom's unless the density has a maximum there."], "values": {"mean_charges_e": {"V": 0.94, "Si": -1.16, "B": -1.21}, "charges_of_unlike_sites_e": {"V1": 0.79, "V2": 1.04}, "mean_basin_volumes_Å3": {"V": 9.6, "Si": 16.2, "B": 10.3}}, "structure": {"cell": {"a": 7.17, "c": 4.806}, "sites": [["V", "4d", "1/3", "2/3", 0], ["V", "6g", 0.2475, 0, 0.25], ["Si", "6g", 0.5978, 0, 0.25], ["B", "2b", 0, 0, 0]], "relaxed_in": "r²SCAN", "starting_structure": "a calculated one from the Materials Project"}, "ground_state": {"method": "r²SCAN", "program": "our DFT code", "energy_above_hull_meV_per_atom": 1, "magnetic_order": "none"}, "run_times": {"this_property": ["Our DFT code, r²SCAN single point with Bader charges (18 atoms, 490 k-points): 65 s on 4 vCPUs (AMD EPYC)."]}}